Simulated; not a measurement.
{"formula": "CrXeF6", "space_group": "P2_1/c", "property": "a calculation that gave no result", "of": {"calculation": "magnetocrystalline anisotropy", "settings": {"functional": "r2SCAN", "self-consistent": false}}, "method": {"name": "magnetocrystalline anisotropy, for the crystal as relaxed in r²SCAN+U+rVV10 (U = 1 eV on Cr)", "program": "dft"}, "notes": ["The remaining notes are on the crystal's structure and ground state.", "In our tests on five chlorides and bromides, the gap in r²SCAN with a U was up to 1.5 eV too narrow. We have tested no fluoride, whose gap may be several eV too narrow.", "r²SCAN+U+rVV10 can choose the wrong magnetic order, or give one to a crystal that really has none."], "structure": {"cell": {"a": 7.339, "b": 7.192, "c": 12.325, "beta": 126.73}, "sites": [["Cr", "4e", 0.0119, 0.0942, 0.259], ["Xe", "4e", 0.3801, 0.6544, 0.6126], ["F", "4e", 0.0316, 0.1524, 0.8104], ["F", "4e", 0.1037, 0.1553, 0.1602], ["F", "4e", 0.1593, 0.549, 0.1887], ["F", "4e", 0.2715, 0.0475, 0.4087], ["F", "4e", 0.2953, 0.6488, 0.4147], ["F", "4e", 0.4744, 0.6508, 0.7973]], "relaxed_in": "r²SCAN+U+rVV10 (U = 1 eV on Cr)", "starting_structure": "a measured one from the Crystallography Open Database"}, "ground_state": {"method": "r²SCAN+U+rVV10", "program": "dft", "energy_above_hull_meV_per_atom": 4, "magnetic_order": "antiferromagnetic"}, "notes_on_the_results": {"notes": ["The anisotropy is not settled, since the spins' response to spin–orbit coupling comes out unstable. An unstable response may be the method's fault, or the calculated collinear order may be no minimum.", "The remaining notes are on the crystal's structure and ground state.", "Its volume ends 5% smaller than in the measured structure from which it began. The calculation leaves out thermal and zero-point expansion."]}, "run_times": {"this_calculation": ["r²SCAN single point with force-theorem magnetic anisotropy, stopped by an error, 3 runs (32 atoms, 24 k-points, spin-polarised): 2.8 to 4.2 min each on 16 vCPUs (AMD EPYC), summing to 9.8 min."]}}